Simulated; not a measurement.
{"formula": "La2UN4", "space_group": "Pbam", "property": "elastic stiffness", "method": {"name": "r²SCAN, from the stresses under strains of about 1% with the atoms relaxed, at 0 K", "program": "dft", "known_error": "In our tests of r²SCAN on semiconductors and insulators without moments, the bulk modulus was typically 6% from the measured one (167 crystals), and the shear modulus 4%, mostly too high (57)."}, "notes": ["The constants are the independent ones, in Voigt's notation, with x along a and y in the plane of a and b.", "The first three moduli are a polycrystal's, as Hill's means of Reuss's and Voigt's bounds, and they give the sound speeds and the Debye temperature. The hydrostatic bulk modulus is a single crystal's, in the limit of zero pressure. The minimum conductivity is Cahill's estimate of what vibrations alone would carry in the same solid fully disordered, at high temperature, and isn't the crystal's.", "An elastically stable crystal can still have unstable vibrations.", "The values leave out spin–orbit coupling.", "The remaining notes are on the crystal's structure and ground state.", "In our tests against measurement, r²SCAN bound U₂N₃ too strongly, by 0.12 to 0.15 eV per atom, though it had UN's formation energy right.", "The gap in r²SCAN is typically 20 to 30% too narrow, by our tests.", "With spin–orbit coupling a gap in r²SCAN is usually too narrow, so it needn't be nearer the real one than the gap without."], "structure": {"cell": {"a": 6.101, "b": 10.263, "c": 3.622}, "sites": [["La", "4g", 0.0622, 0.3235, 0], ["U", "2b", 0, 0, 0.5], ["N", "4g", 0.2204, 0.0434, 0], ["N", "4h", 0.1373, 0.8168, 0.5]], "relaxed_in": "r²SCAN", "starting_structure": "a calculated one from the Alexandria database"}, "values": {"bulk_modulus_GPa": 153, "shear_modulus_GPa": 63.5, "young_modulus_GPa": 167, "poisson_ratio": 0.32, "elastically_stable": true, "elastic_constants_GPa": {"C11": 266, "C12": 118, "C13": 87.3, "C22": 210, "C23": 114, "C33": 265, "C44": 88.7, "C55": 35.9, "C66": 71.9}, "density_g_per_cm3": 8.37, "hydrostatic_bulk_modulus_GPa": 153, "bulk_modulus_bounds_GPa": [153, 153], "shear_modulus_bounds_GPa": [59.6, 67.4], "universal_anisotropy_index": 0.65, "bulk_over_shear_modulus": 2.41, "young_moduli_along_x_y_z_GPa": [197, 134, 200], "linear_compressibilities_along_x_y_z_per_TPa": [1.95, 2.57, 2.03], "longitudinal_sound_speed_km_per_s": 5.33, "transverse_sound_speed_km_per_s": 2.75, "mean_sound_speed_km_per_s": 3.08, "debye_temperature_K": 363, "minimum_lattice_thermal_conductivity_W_per_m_K": 0.94}, "ground_state": {"method": "r²SCAN", "program": "dft", "energy_above_hull_meV_per_atom": 0, "magnetic_order": "none"}, "run_times": {"this_property": ["r²SCAN relaxation in a fixed cell for the elastic constants, 7 runs (14 atoms, 96 k-points): from 13 s (4 steps) to 27 s (5 steps) on 16 vCPUs (Intel Xeon), summing to 2.3 min."]}}